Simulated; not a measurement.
{"formula": "NbIr4Al5", "space_group": "P4/mmm", "property": "Bader charges", "method": {"name": "r²SCAN, with Bader's analysis of the density", "program": "our DFT code", "known_error": "In our tests on over 100 crystals, our DFT code's and VASP's mean charges of an element differed by 0.01 e in the median, and by about 0.3 e at most, in perchlorates, where our DFT code's match a calculation with all the electrons."}, "notes": ["Sites are numbered by element in the order of the structure's list, and are given only where an element's atoms differ by 0.05 e or more.", "A Bader charge is not an oxidation state: in a salt it's usually smaller, and in an alloy it also counts how the atoms share the space.", "Our own script averages the atoms' charges, and gives any maximum of the density on a bond between two like atoms of a non-metal or metalloid to those atoms.", "Electrons between the atoms, as in an electride, count as an atom's unless the density has a maximum there.", "The values leave out spin–orbit coupling."], "values": {"mean_charges_e": {"Nb": 0.01, "Ir": -2.42, "Al": 1.93}, "charges_of_unlike_sites_e": {"Ir1": -2.55, "Ir2": -2.29, "Al1": 2.3, "Al2": 1.39, "Al3": 2.29}, "mean_basin_volumes_Å3": {"Nb": 18.7, "Ir": 23.3, "Al": 5.7}}, "structure": {"cell": {"a": 2.964, "c": 15.995}, "sites": [["Nb", "1a", 0, 0, 0], ["Ir", "2g", 0, 0, 0.2153], ["Ir", "2g", 0, 0, 0.4056], ["Al", "1d", 0.5, 0.5, 0.5], ["Al", "2h", 0.5, 0.5, 0.1206], ["Al", "2h", 0.5, 0.5, 0.3098]], "relaxed_in": "r²SCAN", "starting_structure": "a calculated one from the Alexandria database"}, "ground_state": {"method": "r²SCAN", "program": "our DFT code", "energy_above_hull_meV_per_atom": 28, "magnetic_order": "none"}, "run_times": {"this_property": ["Our DFT code, r²SCAN single point with Bader charges (10 atoms, 676 k-points): 24 s on 4 vCPUs (AMD EPYC)."]}}